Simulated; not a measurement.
{"formula": "WMoSe4", "space_group": "P-6m2", "property": "core-level binding energy in X-ray photoemission", "of": {"line": "Mo 3d5/2"}, "method": {"name": "HSE06 without the valence electrons' spin–orbit coupling, with a core electron taken out of one atom in a supercell of 48 atoms, and the valence electrons relaxed (ΔSCF)", "program": "dft", "known_error": "In our tests without moments, this calculation in HSE06 put 15 measured lines of elements past Ti too low by 0.4 to 2.8 eV, so only differences between one element's crystals should be set against measurements."}, "notes": ["The hole leaves the supercell charged. The DFT code adds 0.12 eV for its periodic images, with the electrons' permittivity of 6.6 to 15.2 that it gives in r²SCAN.", "Counted from the valence band's top, an energy tells as much of that top as of the atom's charge, and a spectrum that is counted from the Fermi level would lie higher.", "The energies are the calculation's own, with no measured line to set their scale. In the supercell, the DFT code's search for a lower state of the electrons was off. Satellites, vibrations and surfaces are left out."], "caution": "The crystal's structure or ground state is in some doubt; see the notes after the results.", "values": {"binding_energy_from_the_valence_band_top_eV": 227.2, "counted_from": "the valence band's top"}, "structure": {"cell": {"a": 3.305, "c": 13.125}, "sites": [["W", "1a", 0, 0, 0], ["Mo", "1d", "1/3", "2/3", 0.5], ["Se", "2h", "1/3", "2/3", 0.1267], ["Se", "2i", "2/3", "1/3", 0.3737]], "relaxed_in": "r²SCAN+rVV10", "starting_structure": "a calculated one from the Open Quantum Materials Database"}, "ground_state": {"method": "r²SCAN+rVV10", "program": "dft", "energy_above_hull_meV_per_atom": 3, "magnetic_order": "none"}, "notes_on_the_results": {"notes": ["The same calculation in plain r²SCAN gives 228.87 eV. Part of that difference is the core's own, and alike in all of the element's crystals.", "The remaining notes are on the crystal's structure and ground state.", "The crystal's relaxation began in space group Amm2 with 6 atoms in the primitive cell, and ended within 0.03 Å of the higher symmetry of space group P-6m2.", "At its size, the gap in r²SCAN+rVV10 is typically 20 to 40% too narrow, by our tests, and can be under half the real one."]}, "run_times": {"this_property": ["HSE06 single point (6 atoms, 64 k-points): 18 s on 16 vCPUs (AMD EPYC).", "r²SCAN DFPT permittivity and Born charges with their ground state (6 atoms, 256 k-points, further k-points of its own for the field's response): 36 s on 16 vCPUs (AMD EPYC).", "pydefect, image-charge correction: 2 s on 4 vCPUs (Intel Xeon).", "HSE06 ΔSCF core-level binding energy from a ground state and a spin-polarised core-hole run (48 atoms, 8 k-points): 41 min on 32 vCPUs (AMD EPYC).", "r²SCAN+rVV10 single point (6 atoms, 64 k-points): 13 s on 4 vCPUs (AMD EPYC).", "r²SCAN single point (6 atoms, 64 k-points): 9 s on 4 vCPUs (AMD EPYC).", "r²SCAN ΔSCF core-level binding energy from a ground state and a spin-polarised core-hole run (48 atoms, 8 k-points): 2.8 min on 16 vCPUs (AMD EPYC).", "Together these used 23 vCPU-hours."]}}